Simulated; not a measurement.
{"formula": "ScHfCu2", "space_group": "P4/mmm", "property": "relaxed structure and formation energy", "method": {"name": "r²SCAN", "program": "dft", "known_error": "On alloys and other crystals with few anions or none in our tests, it missed measured formation enthalpies by 0.05 eV per atom and volumes by 1.5% on average. Its competing phases and elements may have used any of our builds. Put on one zero, their energies agreed within 0.13 meV per atom in nine of ten, but about one magnetic run in fifty ended in another state."}, "notes": ["A learned potential took the relaxation's first steps, and DFT finished it. No distortion of lower symmetry was looked for, except any that an order of spins or orbitals brings, so the crystal may be unstable against one.", "The values with spin–orbit coupling rest on a further run, with no atom moved and the spins started along c. All the others leave it out.", "The hull is built from a list of measured and predicted phases of these elements, in the same method. Most of those were relaxed by a learned potential and then loosely by DFT, which in a few left the potential's cell as it was.", "In our tests the cohesive energies of 22 transition metals missed by 0.4 eV per atom on average, and a compound carries its elements' errors in proportion.", "The states at the Fermi level are averaged over about 0.1 eV.", "The formation energy is relative to hcp Sc (ferromagnetic in r²SCAN, unlike the real metal; the moments lower that metal by about 40 meV per Sc atom), hcp Hf and fcc Cu.", "Our list of phases has no other structure of this formula, so none was compared."], "caution": "Some of these results are doubtful; see the notes after them.", "structure": {"cell": {"a": 3.223, "c": 6.515}, "sites": [["Sc", "1a", 0, 0, 0], ["Hf", "1b", 0, 0, 0.5], ["Cu", "2h", 0.5, 0.5, 0.2622]], "relaxed_in": "r²SCAN", "before_relaxation": {"source": "a calculated one from the Alexandria database", "space_group": "P4/mmm", "cell": {"a": 3.246, "c": 6.54}, "sites": [["Sc", "1a", 0, 0, 0], ["Hf", "1b", 0, 0, 0.5], ["Cu", "2h", 0.5, 0.5, 0.261]]}}, "values": {"formation_energy_eV_per_atom": -0.179, "energy_above_hull_meV_per_atom": 44, "cohesive_energy_eV_per_atom": 4.72, "band_gap_eV": 0.0, "states_at_fermi_level_per_eV_per_atom": 0.71, "unenhanced_sommerfeld_coefficient_mJ_per_K2_per_mol_of_atoms": 1.68, "density_g_per_cm3": 8.6, "volume_Å3_per_atom": 16.92, "magnetic_order": "ferromagnetic", "kind_of_order_is_decided_in_this_method": false, "net_moment_μB_per_formula_unit": 0.35, "formation_energy_with_spin_orbit_eV_per_atom": -0.182, "band_gap_with_spin_orbit_eV": 0.0, "states_at_fermi_level_with_spin_orbit_per_eV_per_atom": 0.72, "dimensions_of_bonding": 3, "is_polar": false, "nearest_neighbours_Å": {"Hf–Cu": 2.76, "Sc–Cu": 2.85}, "neighbours": {"Sc": "8 Cu at 2.85 Å, 4 Sc at 3.22 Å and 2 Hf at 3.26 Å", "Hf": "8 Cu at 2.76 Å, 4 Hf at 3.22 Å and 2 Sc at 3.26 Å", "Cu": "4 Hf at 2.76 Å, 4 Sc at 2.85 Å and 5 Cu (1 at 3.10 and 4 at 3.22 Å)"}, "lowest_mixture_of_other_formulas": [{"formula": "ScCu", "space_group": "Pm-3m", "share_of_atoms": 0.5, "formation_energy_eV_per_atom": -0.27, "structure_is_from": "the Materials Project"}, {"formula": "Hf7Cu10", "space_group": "Cmce", "share_of_atoms": 0.327, "formation_energy_eV_per_atom": -0.19, "structure_is_from": "the Materials Project"}, {"formula": "Hf2Cu", "space_group": "I4/mmm", "share_of_atoms": 0.173, "formation_energy_eV_per_atom": -0.153, "structure_is_from": "the Materials Project"}], "energy_above_that_mixture_meV_per_atom": 44}, "notes_on_the_results": {"notes": ["Another state ties with parallel spins, which are shown by convention.", "The magnetic order is undecided, since the lowest states are too close to rank with confidence. DFT often gives a metal weak moments that the real one lacks, so this one's may not be real."]}, "run_times": {"relaxation_and_ground_state": ["The learned potential PET-MAD, first guess at the structure, which DFT may not use (4 atoms): 8 s on 4 vCPUs (AMD EPYC).", "r²SCAN single point, 11 runs: from 6 s (4 atoms, 486 k-points, light settings) to 79 s (8 atoms, 256 k-points, spin-polarised, light settings) on 4 vCPUs (Intel Xeon), summing to 4.0 min.", "r²SCAN single point (8 atoms, 1,734 k-points, spin-polarised): 37 s on 16 vCPUs (Intel Xeon).", "r²SCAN relaxation (4 atoms, 512 k-points, spin-polarised, 5 steps): 35 s on 4 vCPUs (Intel Xeon).", "r²SCAN relaxation, 4 runs (4 atoms): from 18 s (3,150 k-points, 6 steps) to 44 s (3,150 k-points, spin-polarised, 5 steps) on 16 vCPUs (Intel Xeon), summing to 1.9 min.", "r²SCAN single point with band energies (4 atoms, 3,468 k-points, bands at 277 k-points, spin-polarised): 11 s on 16 vCPUs (AMD EPYC).", "r²SCAN single point with density of states (4 atoms, 2,000 k-points, spin-polarised): 71 s on 4 vCPUs (Intel Xeon).", "r²SCAN+SOC single point with density of states (4 atoms, 2,000 k-points): 32 s on 16 vCPUs (Intel Xeon).", "Together these used 76 vCPU-minutes."]}}